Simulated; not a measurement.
{"formula": "Ag2BeSnSe4", "space_group": "I-4", "property": "point defect", "of": {"defect": "Sn on Be's site"}, "method": {"name": "r²SCAN+rVV10 supercell at one k-point, searched from several starting structures in PBEsol, corrected for its size, and set against HSE06's band edges", "program": "VASP 6.6.1, with our DFT code for the band edges and the permittivity, and pydefect 0.10.1 for the correction", "known_error": "This sort of defect wasn't checked systematically, but donors' levels deeper than 0.1 eV were 0.4 eV from measured ones on average, and anion vacancies' 0.6 eV; formation energies were 0.5 eV off for Schottky and Frenkel pairs, nearly all in halides, and a like calculation of neutral oxygen vacancies was 0.8 eV off."}, "notes": ["Charges from +2 to 0 were calculated, in a supercell of 48 atoms whose images lie 10.9 Å apart. There, at one mean-value k-point, away from Γ, VASP relaxed nine defect structures with PBEsol, and then, with r²SCAN+rVV10, the best at each charge that the defect held. A relaxation stops, often at its first step in the second functional, once it is predicted to gain under 4 meV more in the first or 8 meV in the second, and that gain is counted. One that runs out of steps may have up to 50 meV left. The size correction (after Kumagai and Oba) uses a static permittivity of 10.9 to 11.1 by axis.", "Only the nearest neighbours are listed, so longer bonds may be left out.", "The remaining notes are on the crystal's structure and ground state.", "r²SCAN+rVV10 puts Cu's and Ag's filled d levels too high, so such a compound's gap is typically 0.6 to 1.1 eV too narrow, and can close."], "caution": "Some of these results are doubtful; see the notes after them.", "structure": {"cell": {"a": 5.965, "c": 10.844}, "sites": [["Ag", "2a", 0, 0, 0], ["Ag", "2c", 0, 0.5, 0.25], ["Be", "2b", 0, 0, 0.5], ["Sn", "2d", 0, 0.5, 0.75], ["Se", "8g", 0.2159, 0.227, 0.6127]], "relaxed_in": "r²SCAN+rVV10", "starting_structure": "a calculated one from the Alexandria database"}, "values": {"stable_charges": null, "transition_levels": null, "formation_energy_with_fermi_level_at_valence_band_top_eV": null, "formation_energy_with_fermi_level_in_mid_gap_eV": null}, "ground_state": {"method": "r²SCAN+rVV10", "program": "our DFT code", "energy_above_hull_meV_per_atom": 15, "magnetic_order": "none"}, "notes_on_the_results": {"notes": ["The band edges are HSE06's, by our DFT code, 1.4 eV apart. Aligned by the mean electrostatic potential, HSE06's valence-band top lies 0.36 eV below r²SCAN+rVV10's, and its conduction-band bottom 0.22 eV above r²SCAN+rVV10's, whose gap is 0.85 eV with the supercell's settings. These values leave out spin–orbit coupling, which narrows the ground state's gap by 0.04 eV. Unless it is said below, a deep level stays put while those edges move, so its depth changes by that edge's shift.", "The defect's levels aren't settled, since at a charge of 0 the whole cell rearranged. Started from the same rearrangement, the perfect supercell gains nothing that matters in PBEsol, so the rearrangement is the defect's own, and reaches too far for this cell.", "The study goes on without counting those runs of the defect, so none of the numbers below is settled. That leaves no calculated state at a charge of 0, though one there may be stable. It may lie far lower, so any formation energy below may be far too high, and any charge beyond those that were calculated is a guess. As the Fermi level rises through the gap, the defect's charge goes from +2 to +1, then 0. (+2/+1) lies 0.82 eV above the valence-band top and 0.61 eV below the conduction-band bottom. (+1/0) isn't settled: at a charge of 0, a state that holds its electron may be missing. It isn't known whether the defect can turn negative.", "At a charge of +2, it has 4 Se at 2.54 Å, where Be had 4 Se at 2.23 Å. At a charge of +1, with one unpaired electron and 70% of the atoms' spin on three Se and one Sn, it has 4 Se at 2.64 to 2.71 Å, where Be had 4 Se at 2.23 Å, and lies 0.3 Å off the site, and one Se atom has moved 0.8 Å away from the defect's site.", "Formation energy, not settled: 1.18 eV with the Fermi level in mid-gap (−0.25 eV at the valence-band top and 1.99 eV or less at the conduction-band bottom), under the conditions of growth that favour the defect most, with chemical potentials, counted from the elements at 0 K, of −0.95 eV for Sn and −1.70 eV for Be, in equilibrium with solid AgSnSe₂ from the Materials Project. Under the conditions that favour it least, it costs 0.14 eV more. Where the energy is below zero, the defect would form until it had moved the Fermi level. These energies put the crystal 15 meV per atom above its competing phases of other formulas, which is within the functional's error, so it is taken as level with them, which narrows the chemical potentials' range or fixes them.", "At a charge of +1 the defect can capture a hole from the valence-band top, which frees 0.82 eV. Its luminescence isn't settled, since its levels aren't, so these numbers are only for information. The atoms then move, by 8.7 amu^½ Å in mass-weighted distance, and give 0.37 eV to phonons, so the emission peaks at 0.45 eV. By the forces that set off that motion, the phonons' mean energy is 15 meV, and so the Huang–Rhys factor is 25. That makes the band 0.18 eV wide at half its height in the cold, and 0.33 eV at 300 K. The two states' parabolas cross 0.13 eV up, which is the classical barrier to capture without light. Any error in HSE06's gap passes into these energies.", "These further numbers aren't settled. A state at a charge of 0 isn't counted, since the whole cell rearranged. If it is counted, then by r²SCAN+rVV10's own states, at +2, +1 and 0, the metastable (+1/0) lies 0.70 eV below the conduction-band bottom, and (+2/0) lies 0.66 eV below the conduction-band bottom."]}, "run_times": {"this_property": ["Our DFT code, r²SCAN single point, 2 runs (8 atoms): 10 s (4×4×4 k-mesh) and 19 s (200 k-points) on 4 vCPUs (AMD EPYC).", "Our DFT code, r²SCAN single point with band energies, 3 runs (8 atoms): from 12 s (5×5×5 k-mesh, bands at 4 k-points) to 32 s (128 k-points, bands at 97 k-points) on 4 vCPUs (AMD EPYC), summing to 59 s.", "Our DFT code, HSE06 single point with band energies (8 atoms, 75 k-points, bands at 2 k-points): 68 s on 16 vCPUs (AMD EPYC).", "Our DFT code, r²SCAN DFPT Γ-point phonons, permittivity and Born charges with their ground state (8 atoms, 128 k-points, 9×9×9 k-mesh for the density and further k-points of its own for the field's response): 1.9 min on 16 vCPUs (AMD EPYC).", "pydefect, finite-size charge corrections, 9 runs: 2 s each on 4 vCPUs (AMD EPYC), summing to 18 s.", "Its runs, timed or not, include those on the perfect crystal, and any on an element, but not those behind its hull of competing phases."]}}